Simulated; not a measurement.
{"formula": "Cu3ScO6", "space_group": "Cmmm", "property": "Bader charges", "method": {"name": "r²SCAN, with Bader's analysis of the density", "program": "our DFT code", "known_error": "In our tests on over 100 crystals, our DFT code's and VASP's mean charges of an element differed by 0.01 e in the median, and by about 0.3 e at most, in perchlorates, where our DFT code's match a calculation with all the electrons."}, "notes": ["Sites are numbered by element in the order of the structure's list, and are given only where an element's atoms differ by 0.05 e or more.", "A Bader charge is not an oxidation state: in a salt it's usually smaller, and in an alloy it also counts how the atoms share the space.", "Our own script averages the atoms' charges, and gives any maximum of the density on a bond between two like atoms of a non-metal or metalloid to those atoms.", "The remaining notes are on the crystal's structure and ground state.", "r²SCAN can choose the wrong magnetic order, or give one to a crystal that really has none."], "caution": "The crystal's structure or ground state is in some doubt; see the notes after the results.", "values": {"mean_charges_e": {"Cu": 1.39, "Sc": 2.13, "O": -1.05}, "charges_of_unlike_sites_e": {"Cu1": 1.25, "Cu2": 1.46, "O1": -1.15, "O2": -1.0}, "mean_basin_volumes_Å3": {"Cu": 8.7, "Sc": 8.3, "O": 11.2}}, "structure": {"cell": {"a": 6.753, "b": 9.57, "c": 3.137}, "sites": [["Cu", "2a", 0, 0, 0], ["Cu", "4f", 0.25, 0.25, 0.5], ["Sc", "2b", 0.5, 0, 0], ["O", "4j", 0, 0.3525, 0.5], ["O", "8p", 0.1984, 0.1263, 0]], "relaxed_in": "r²SCAN", "starting_structure": "a calculated one from the Alexandria database"}, "ground_state": {"method": "r²SCAN", "program": "our DFT code", "energy_above_hull_meV_per_atom": 51, "magnetic_order": "antiferromagnetic"}, "notes_on_the_results": {"notes": ["The remaining notes are on the crystal's structure and ground state.", "Without a U, the gap in r²SCAN of a compound with moments on an open d shell can be several times too narrow."]}, "run_times": {"this_property": ["Our DFT code, r²SCAN single point with Bader charges (20 atoms, 192 k-points, spin-polarised): 18 s on 16 vCPUs (AMD EPYC)."]}}